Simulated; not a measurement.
{"formula": "NdRh3B2", "space_group": "P6/mmm", "property": "relaxed structure and formation energy", "method": {"name": "r²SCAN", "program": "our DFT code", "known_error": "On compounds of trivalent lanthanides with 4f in the core in our tests, it missed measured volumes by 1.5% and five formation enthalpies by 0.1 eV per atom on average. Its competing phases and elements may have used one too. Put on one zero, their energies agreed within 0.13 meV per atom in nine of ten, but about one magnetic run in fifty ended in another state."}, "notes": ["A learned potential took the relaxation's first steps, and DFT finished it. No distortion of lower symmetry was looked for, except any that an order of spins or orbitals brings, so the crystal may be unstable against one.", "The hull is built from a list of measured and predicted phases of these elements, in the same method. Most of those were relaxed by a learned potential and then loosely by DFT, which in a few left the potential's cell as it was.", "The states at the Fermi level are averaged over about 0.1 eV.", "The formation energy is relative to double hcp Nd, fcc Rh and α-rhombohedral B.", "Our list of phases has no other structure of this formula, so none was compared.", "Nd is calculated as trivalent, with its 4f electrons held in the core, so their moment and levels are left out. Its PAW file is pslibrary's, regenerated with an added f projector that was set by agreement with VASP.", "Holding 4f in the core leaves false steps in formation energy from one lanthanide to the next. The energy above the hull mostly cancels these steps. A frozen 4f shell overstates the lanthanides' contraction. In our r²SCAN tests against measured cells, insulators' volumes were typically 2% too large with Pr or Nd and 1 to 2% too small with Dy to Tm, against 0.5% too large with Y, La or Lu."], "values": {"formation_energy_eV_per_atom": -0.726, "energy_above_hull_meV_per_atom": 13, "band_gap_eV": 0.0, "states_at_fermi_level_per_eV_per_atom": 0.46, "unenhanced_sommerfeld_coefficient_mJ_per_K2_per_mol_of_atoms": 1.09, "density_g_per_cm3": 9.78, "volume_Å3_per_atom": 13.43, "magnetic_order_without_4f_moments": "none", "dimensions_of_bonding": 3, "is_polar": false, "nearest_neighbours_Å": {"Rh–B": 2.22, "Nd–Nd": 3.12}, "neighbours": {"Nd": "2 Nd at 3.12 Å, 12 Rh at 3.14 Å and 6 B at 3.15 Å", "Rh": "4 B at 2.22 Å, 6 Rh (4 at 2.73 and 2 at 3.12 Å) and 4 Nd at 3.14 Å", "B": "6 Rh at 2.22 Å and 3 Nd at 3.15 Å [BRh₆Nd₃ tricapped trigonal prism]"}, "lowest_mixture_of_other_formulas": [{"formula": "Nd2Rh5B4", "space_group": "Fmmm", "share_of_atoms": 0.55, "formation_energy_eV_per_atom": -0.76, "structure_is_by_analogy": true}, {"formula": "Nd2Rh9B6", "space_group": "P6/mmm", "share_of_atoms": 0.283, "formation_energy_eV_per_atom": -0.694, "structure_is_by_analogy": true}, {"formula": "NdRh3B", "space_group": "Pm-3m", "share_of_atoms": 0.167, "formation_energy_eV_per_atom": -0.747, "structure_is_from": "the Materials Project"}], "energy_above_that_mixture_meV_per_atom": 13}, "measured": ["Measured at an unlisted temperature: a = 5.443 Å and c = 3.118 Å (Langen et al., Solid State Communications, 1987; COD 1510784). The relaxed volume is 0.8% larger.", "Measured: volume 13.33 Å³/atom (diffraction)."], "structure": {"cell": {"a": 5.458, "c": 3.124}, "sites": [["Nd", "1a", 0, 0, 0], ["Rh", "3g", 0.5, 0, 0.5], ["B", "2c", "1/3", "2/3", 0]], "relaxed_in": "r²SCAN", "before_relaxation": {"source": "a measured one from the Crystallography Open Database", "space_group": "P6/mmm", "cell": {"a": 5.443, "c": 3.118}, "sites": [["Nd", "1a", 0, 0, 0], ["Rh", "3g", 0.5, 0, 0.5], ["B", "2c", "1/3", "2/3", 0]]}}, "notes_on_the_results": {"notes": ["The relaxed crystal is itself among the listed phases, one from the Materials Project, and the Materials Project or the COD lists a sample in its space group.", "No lower state came from starting with parallel or opposed spins."]}, "run_times": {"relaxation_and_ground_state": ["The learned potential PET-OMat, first guess at the structure, which DFT may not use (6 atoms): 10 s on 4 vCPUs (AMD EPYC).", "Our DFT code, r²SCAN single point, 12 runs: from 6 s (6 atoms, 539 k-points, light settings) to 45 s (12 atoms, 264 k-points, spin-polarised, light settings) on 4 vCPUs (AMD EPYC), summing to 2.4 min.", "Our DFT code, r²SCAN single point, 2 runs (12 atoms, spin-polarised, light settings): 9 s (294 k-points) and 15 s (288 k-points) on 16 vCPUs (AMD EPYC).", "Our DFT code, r²SCAN relaxation, 2 runs (6 atoms): 12 s (588 k-points, 7 steps) and 15 s (1,296 k-points, 5 steps) on 4 vCPUs (AMD EPYC).", "Our DFT code, r²SCAN single point with band energies (6 atoms, 637 k-points, bands at 223 k-points): 11 s on 4 vCPUs (AMD EPYC).", "Together these used 19 vCPU-minutes."]}}